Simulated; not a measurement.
{"formula": "TaV3C2", "space_group": "Imma", "property": "Bader charges", "method": {"name": "r²SCAN, with Bader's analysis of the density", "program": "our DFT code", "known_error": "In our tests on over 100 crystals, our DFT code's and VASP's mean charges of an element differed by 0.01 e in the median, and by about 0.3 e at most, in perchlorates, where our DFT code's match a calculation with all the electrons."}, "notes": ["A Bader charge is not an oxidation state: in a salt it's usually smaller, and in an alloy it also counts how the atoms share the space.", "Our own script averages the atoms' charges, and gives any maximum of the density on a bond between two like atoms of a non-metal or metalloid to those atoms.", "Electrons between the atoms, as in an electride, count as an atom's unless the density has a maximum there.", "The values leave out spin–orbit coupling."], "values": {"mean_charges_e": {"Ta": 1.04, "V": 1.04, "C": -2.08}, "mean_basin_volumes_Å3": {"Ta": 15.2, "V": 10.8, "C": 11.5}}, "structure": {"cell": {"a": 6.057, "b": 6.674, "c": 7.007}, "sites": [["Ta", "4e", 0, 0.25, 0.038], ["V", "4e", 0, 0.25, 0.4488], ["V", "8g", 0.25, 0.5492, 0.25], ["C", "4c", 0.25, 0.25, 0.25], ["C", "4e", 0, 0.25, 0.732]], "relaxed_in": "r²SCAN", "starting_structure": "a calculated one from the Alexandria database"}, "ground_state": {"method": "r²SCAN", "program": "our DFT code", "energy_above_hull_meV_per_atom": 106, "magnetic_order": "none"}, "run_times": {"this_property": ["Our DFT code, r²SCAN single point with Bader charges (12 atoms, 9×9×9 k-mesh): 18 s on 16 vCPUs (AMD EPYC)."]}}